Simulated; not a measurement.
{"formula": "YRuGa4", "space_group": "P2_1/m", "property": "orbital make-up of the electronic states", "method": {"name": "r²SCAN, with Löwdin's projections of the states", "program": "our DFT code", "known_error": "In our tests on 61 crystals, our DFT code and VASP agreed within 0.05 eV on a centre and 1 point on a share nine times in ten, but another choice of orbitals often changes a share by 10 to 60% of itself, and typically moves a centre by 0.1 eV, or by 0.3 for an early metal's d and 0.7 for a metal's p."}, "notes": ["Our DFT code projects the states on free atoms' orbitals, made orthogonal by Löwdin's method, and our own script averages over energy, so counts and shares are approximate.", "A shell's centre is the mean energy of the middle 80% of its filled states, over all its element's atoms, and its marks are the means around their 10% and 90% points. Its count includes its share of the bonds, so a formally empty shell has one too.", "Energies are from the Fermi level, and states are counted down to −12 eV, or −17 for Y 4d, Ga 4s and Ga 4p. A shell may have gaps between its marks, so its centre is a mean and needn't be a level. Weight in a distant band can pull a mark far out, and the centre too.", "Densities of states are of both spins, and are converged to about 5%, except beside narrow peaks and in dips. Those at the Fermi level are averaged over about 0.1 eV, so beside a steep edge they take in its tail.", "The rest of the states lies in shells that aren't named, such as most elements' outer s, or in no orbital, as between the atoms. Most metals' empty p shells aren't projected on, so their neighbours' counts and shares take in part of that weight.", "The d shell of Y is wide enough to take in part of the neighbours' states, so its weight in the filled states and at the Fermi level can be too high."], "values": {"filled_shells": {"Y 4d": {"electrons_per_atom": 2.2, "centre_eV": -2.59, "lower_mark_eV": -6.9, "upper_mark_eV": -0.4}, "Ru 4d": {"electrons_per_atom": 7.5, "centre_eV": -2.25, "lower_mark_eV": -4.6, "upper_mark_eV": -0.7}, "Ga 4s": {"electrons_per_atom": 1.1, "centre_eV": -6.48, "lower_mark_eV": -9.6, "upper_mark_eV": -2.6}, "Ga 4p": {"electrons_per_atom": 2.0, "centre_eV": -3.44, "lower_mark_eV": -8.0, "upper_mark_eV": -0.7}}, "states_at_the_fermi_level_per_eV_per_atom": 0.36, "mean_states_per_eV_per_atom_in_ranges_from_the_fermi_level": {"−1.5 to 0 eV": 0.6, "−0.3 to 0 eV": 0.43, "0 to 0.3 eV": 0.33, "0 to 1.5 eV": 0.32}, "shares_at_the_fermi_level_percent": {"Ga 4p": 39, "Ru 4d": 29, "Y 4d": 20, "Ga 4s": 7, "the rest": 4}, "states_at_the_fermi_level_per_eV_per_atom_of_its_element": {"Y 4d": 0.43, "Ru 4d": 0.63, "Ga 4s": 0.038, "Ga 4p": 0.21}}, "structure": {"cell": {"a": 4.228, "b": 6.272, "c": 8.15, "beta": 101.66}, "sites": [["Y", "2e", 0.4091, 0.25, 0.7695], ["Ru", "2e", 0.6667, 0.25, 0.444], ["Ga", "2a", 0, 0, 0], ["Ga", "2e", 0.5527, 0.25, 0.1372], ["Ga", "4f", 0.1338, 0.0463, 0.3603]], "relaxed_in": "r²SCAN", "starting_structure": "a calculated one from the Alexandria database"}, "ground_state": {"method": "r²SCAN", "program": "our DFT code", "energy_above_hull_meV_per_atom": 92, "magnetic_order": "none"}, "notes_on_the_results": {"notes": ["Within 1.5 eV of the Fermi level the density of states, per eV and atom and averaged over about 0.1 eV, is highest (0.93) at −1.15 eV. Within 1.5 eV of the Fermi level it is lowest (0.27) at +0.85 eV."]}, "run_times": {"this_property": ["Our DFT code, r²SCAN single point with density of states (12 atoms, 270 k-points, 1,584-point k-mesh for the density of states): 1.8 min on 16 vCPUs (Intel Xeon)."]}}